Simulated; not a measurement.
{"formula": "K3NaSi4", "space_group": "P2_1/c", "property": "electric field gradients and quadrupole couplings", "method": {"name": "r²SCAN", "program": "dft", "known_error": "In our tests on 74 crystals, 83 quadrupole couplings of various elements lay typically 10% from the measured ones, and within 25% four times in five, though small ones can be far off."}, "notes": ["The gradients are for atoms at rest. Vzz is the tensor's principal value of largest size. A coupling is the size of eQVzz/h, for the isotope's tabulated quadrupole moment Q (Stone, IAEA, INDC(NDS)-0833, 2021). A site's number counts its element's sites in the structure's order.", "The remaining notes are on the crystal's structure and ground state.", "The gap in r²SCAN is typically 20 to 30% too narrow, by our tests."], "caution": "Some of these results are doubtful; see the notes after them.", "values": {"sites": {"K1": {"Vzz_1e21_V_per_m2": -1.74, "asymmetry": 0.52, "isotope": "39K", "quadrupole_coupling_size_MHz": 2.54, "highest_NQR_line_MHz": 1.32}, "K2": {"Vzz_1e21_V_per_m2": -2.18, "asymmetry": 0.31, "isotope": "39K", "quadrupole_coupling_size_MHz": 3.18, "highest_NQR_line_MHz": 1.62}, "K3": {"Vzz_1e21_V_per_m2": 1.23, "asymmetry": 0.56, "isotope": "39K", "quadrupole_coupling_size_MHz": 1.79, "highest_NQR_line_MHz": 0.94}, "Na": {"Vzz_1e21_V_per_m2": 1.45, "asymmetry": 0.72, "Vzz_axis": "at 69° to its shortest bond (to Si)", "isotope": "23Na", "quadrupole_coupling_size_MHz": 3.65, "highest_NQR_line_MHz": 1.97}, "Si1": {"Vzz_1e21_V_per_m2": -1.37, "asymmetry": 0.24}, "Si2": {"Vzz_1e21_V_per_m2": 0.91, "asymmetry": 0.78}, "Si3": {"Vzz_1e21_V_per_m2": 0.94, "asymmetry": 0.83}, "Si4": {"Vzz_1e21_V_per_m2": -1.22, "asymmetry": 0.7}}}, "structure": {"cell": {"a": 6.713, "b": 13.811, "c": 11.6, "beta": 114.02}, "sites": [["K", "4e", 0.1264, 0.1432, 0.0697], ["K", "4e", 0.2662, 0.5234, 0.2355], ["K", "4e", 0.2851, 0.1131, 0.4749], ["Na", "4e", 0.4327, 0.7162, 0.6284], ["Si", "4e", 0.0756, 0.1929, 0.7681], ["Si", "4e", 0.1529, 0.6289, 0.9366], ["Si", "4e", 0.2199, 0.5847, 0.7549], ["Si", "4e", 0.2895, 0.7499, 0.8384]], "relaxed_in": "r²SCAN", "starting_structure": "a calculated one from the Materials Cloud three-dimensional crystals database, as copied in the data set Massive Atomic Diversity"}, "ground_state": {"method": "r²SCAN", "program": "dft", "energy_above_hull_meV_per_atom": 0, "magnetic_order": "none"}, "notes_on_the_results": {"notes": ["Where the asymmetry is near 1, Vzz's sign and axis say little."]}, "run_times": {"this_property": ["r²SCAN single point with electric field gradients (32 atoms, 48 k-points): 20 s on 16 vCPUs (AMD EPYC)."]}}